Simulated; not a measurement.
{"step": "Al(acac)I* → AlI* + acac*", "abbreviations": {"acac": "acetylacetonate, C5H7O2"}, "face": "Al₃Sc(111)", "about": "Part of a network of reactions for the thermal atomic layer deposition of Al3Sc on itself. The slab was cut from the crystal at rev-vdW-DF2's lattice (a = 4.094 Å), and is 7.3 Å thick, with its lowest 50% of atoms held and Al and Sc outermost. In rev-vdW-DF2 it had the lowest surface energy of 9 endings of 5 low-index faces that aren't polar, each in its smallest cell, at chemical potentials midway between those of the film's equilibria with its two neighbouring solids. In rev-vdW-DF2's tests of this slab with Cl, CO and an adatom, a finer k-mesh than the energies' moved an energy of adsorption by up to 0.03 eV (2.3%), a wider cell (where the site was the same) by 0.04 eV (2.8%), and more held layers by 0.11 eV (7.6%), where the percentages are of those energies' mean size.", "method": "Plane-wave PAW DFT in our DFT code. rev-vdW-DF2 made the structures and vibrations, from starts that learned potentials proposed, and r²SCAN+rVV10, optB88-vdW and RPBE are single points on those structures. optB88-vdW is close kin to rev-vdW-DF2, so their agreement shows little, and RPBE has no dispersion, so it binds large fragments too weakly. A star marks what is adsorbed. Each fragment is alone in its cell on a clean face, where a film that grows is crowded and rough. Energies are electronic, with no zero-point energy unless they say so. The slab is Al48Sc16, with its lowest 32 atoms held, in a cell of 1.16 nm² by 27.5 Å, with a dipole correction. Its k-mesh is 2×2 shifted for structures and 3×3 shifted for energies, which are extrapolated from a Gaussian smearing of 0.2 eV. Each energy had a search for lower electronic states. rev-vdW-DF2's also tested for a magnet, and the other methods have spin only where it found one. Wavenumbers are with the slab held still, so by the reduced mass the stretch of a bond to one of its atoms is too low, by up to about half where that atom is much the lighter. Reactants and products are each at their lowest found, and apart, from runs that aren't among those timed here. Atoms count as bonded within 1.22 times the sum of their covalent radii plus 0.1 Å, and hollows of different stacking aren't told apart.", "search": "The learned potential PET-MAD began 32 scans, and refined the lowest, which it also tried at 24 other places. Another learned potential climbed from 32 copies of the lowest tops. DFT tried 3 of the lowest paths, and a lower one may exist. Moves between sites and conformers are taken to be faster than the step. One calculator jumped between all these structures, which is the likely cause of any warning on its trajectory's energy.", "known_errors": ["Against 15 barriers of small molecules on Ru, Rh, Ir and NiAl, derived from measurements (three are those of functionals that match molecular beams, one of them RPBE), the mean absolute error was 0.41 eV (46% of the mean size) in rev-vdW-DF2, 0.50 (55%) in r²SCAN+rVV10, 0.35 (39%) in optB88-vdW and 0.16 (18%) in RPBE. On average rev-vdW-DF2 put the 7 from the gas 0.56 eV (77%) too low, the 5 splittings on the surface 0.29 eV (31%) too low and the 3 recombinations 0.28 eV (22%) too high. In rev-vdW-DF2, 29 differences between them of over 0.2 eV (0.87 on average) were 58% off, and 86% had the right sign. So rev-vdW-DF2 missed our pass mark (0.2 eV and 25%, with differences under 50% off and 85% right in sign). RPBE met it. Trends between faces are barely tested. No measured case had a halogen, a precursor or a large ligand, or was on Mo or a silicide.", "In all 26 whole reactions that were checked against tabulated enthalpies (of metal halides, carbonyls and RuO₄), all four methods put the way from the gaseous precursor to the film too far uphill, by a mean 1.6 to 1.9 eV a molecule (47% to 57% of the mean size). Their spread doesn't show this error, and how it's shared among the steps is unknown.", "A random 162 steps were searched again on PET-MAD alone, about three times as hard and from another seed. In rev-vdW-DF2 its top was over 0.1 eV lower (about 14% of a typical barrier) in 24, and that much higher in 11. Only 10 of the lower ones were converged saddles that lead to the products, and those were at most 0.5 eV lower.", "As a test of the program alone, VASP made r²SCAN+rVV10 single points on the same structures for 1099 steps of smaller fragments without spin. Its barriers differed from our DFT code's by a mean 0.004 eV (0.6% of their mean size), and by at most 0.03."], "outcome": "The top is a saddle that was converged on DFT's forces, with a negative curvature along its mode. DFT relaxations from its two sides gave the structures before and after it. Those could stop at 0.05 eV/Å, so either may be a shelf and no true minimum. It's the highest point of a path of several stages, not all of which DFT followed.", "top_above_the_reactants_eV": {"r²SCAN+rVV10": 1.22, "optB88-vdW": 0.97, "RPBE": 0.92}, "reaction_energy_eV": {"rev-vdW-DF2": 0.3, "r²SCAN+rVV10": 0.26, "optB88-vdW": 0.37, "RPBE": -0.24, "range": "0.61 eV, 209% of their mean size (0.11 eV without RPBE)", "signs": "differ, but only by RPBE's"}, "rates": {"about": "By transition-state theory, at kT/h over the highest in free energy of the top and the two sides, with no tunnelling, diffusion or count of equivalent paths. Where two fragments meet, a constant is per site, and is to be multiplied by both coverages. The adsorbate's atoms vibrate harmonically on a rigid slab, with imaginary modes and those under 50 cm⁻¹ raised to that, which understates the entropy of what is loosely bound.", "°C": [200, 300, 400], "forward": {"rev-vdW-DF2_zero_point_change_to_the_top_eV": -0.05, "rev-vdW-DF2_prefactor_over_the_top_at_300_°C_per_s": "1.1e+14", "log10_rate_constant_per_s": {"rev-vdW-DF2": [4.6, 6.3, 7.5], "r²SCAN+rVV10": [1.5, 3.8, 5.4], "optB88-vdW": [4.2, 6.0, 7.2], "RPBE": [4.7, 6.4, 7.6], "range": [3.2, 2.6, 2.2], "range_without_RPBE": [3.1, 2.5, 2.1]}}, "backward": {"rev-vdW-DF2_zero_point_change_to_the_top_eV": -0.05, "rev-vdW-DF2_prefactor_over_the_top_at_300_°C_per_s": "9.6e+12", "log10_rate_constant_per_s": {"rev-vdW-DF2": [6.7, 7.9, 8.7], "r²SCAN+rVV10": [3.3, 5.0, 6.2], "optB88-vdW": [7.0, 8.1, 8.9], "RPBE": [1.0, 3.1, 4.6], "range": [6.0, 5.0, 4.3], "range_without_RPBE": [3.7, 3.1, 2.7]}}}, "in_rev-vdW-DF2": {"apart": {"Al(acac)I*": "Al to 2 Al and 1 Sc; O to 1 Al and 1 Sc; O to 2 Al and 1 Sc; I to 1 Sc", "AlI*": "Al to 3 Al", "acac*": "O to 1 Al and 1 Sc (×2)"}, "along_the_path": {"before": {"eV_against_the_top_on_the_structures_mesh": -0.91, "parting_Al1–C6_Å": 2.08, "bonded": "Al to 2 Al and 1 Sc; O to 1 Al and 1 Sc; O to 2 Al and 1 Sc; I to 1 Sc"}, "top": {"eV_against_the_top_on_the_structures_mesh": 0.0, "parting_Al1–C6_Å": 3.34, "bonded": "Al to 2 Al and 1 Sc; O to 1 Al and 1 Sc; O to 2 Al and 1 Sc; I to 1 Sc"}, "after": {"eV_against_the_top_on_the_structures_mesh": -0.06, "parting_Al1–C6_Å": 3.77, "bonded": "Al to 2 Al and 1 Sc; O to 1 Al and 1 Sc (×2); I to 1 Sc"}}, "at_the_top": {"bonds_to_the_slab_Å": {"Al1–Al(s)": [2.68, 2.78], "Al1–Sc(s)": [3.22], "O7–Al(s)": [1.94], "O7–Sc(s)": [2.17], "O15–Al(s)": [2.03, 2.27], "O15–Sc(s)": [2.19], "I16–Sc(s)": [2.98]}, "own_bonds_Å": {"C2–C6": 1.49, "C6–O7": 1.33, "C6–C8": 1.41, "C8–C10": 1.38, "C10–C11": 1.49, "C10–O15": 1.36, "Al1–I16": 2.79}, "bader_charge_e": -1.84, "bader_charges_e": {"Al1": 0.38, "C2": 0.01, "C6": 0.58, "O7": -1.39, "C8": -0.01, "C10": 0.51, "C11": 0.02, "O15": -1.43, "I16": -0.7}, "work_function_eV": {"clean": 4.43, "with_it": 3.85}, "d_band_centre_of_the_bonded_atoms_when_clean_eV": 1.95, "largest_move_of_a_slab_atom_Å": 0.21, "wavenumbers_cm-1": "41i 24 37 47 72 75 91 123 145 145 156 174 184 187 206 236 297 395 415 436 502 544 630 809 882 908 979 990 999 1007 1129 1231 1283 1339 1351 1357 1401 1404 1415 1443 1538 2867 2881 2917 2928 3035 3044 3109", "structure_Å": "Al1 0.00 0.00 2.21; C2 3.76 0.39 3.42; H3 4.83 0.54 3.15; H4 3.24 1.32 3.15; H5 3.69 0.24 4.51; C6 3.22 -0.76 2.66; O7 3.23 -0.59 1.34; C8 2.88 -1.99 3.24; H9 2.92 -2.05 4.32; C10 2.45 -3.12 2.58; C11 2.03 -4.38 3.25; H12 2.19 -4.33 4.33; H13 2.58 -5.25 2.84; H14 0.96 -4.58 3.06; O15 2.35 -3.14 1.22; I16 -2.45 1.17 2.84; Sc(s) -2.03 0.95 -0.10; Al(s) 0.85 1.05 -0.10; Al(s) -0.58 -1.56 -0.02; Sc(s) 3.79 0.91 -0.12; Al(s) 2.26 -1.55 -0.04; Sc(s) 0.91 -4.10 -0.13; Al(s) 3.89 -4.14 -0.12"}}, "run_times": ["a search for a fragment's poses with the learned potential PET-MAD (80 atoms): 1,108 s on 16 vCPUs (Intel Xeon).", "a search for a step's saddles with the learned potential PET-MAD (80 atoms): 1,857 s on 16 vCPUs (AMD EPYC).", "rev-vdW-DF2 search for a saddle and its ends in our DFT code, with the learned potential PET-MAD choosing the steps (80 atoms): 2,355 s on 16 vCPUs (Intel Xeon).", "rev-vdW-DF2 relaxation of a slab in our DFT code (64 atoms): 17 s on 16 vCPUs (AMD EPYC).", "rev-vdW-DF2 single point on a slab in our DFT code, with a search for lower electronic states, 3 runs (64 to 80 atoms): 16 to 187 s each on 16 vCPUs (AMD EPYC).", "r²SCAN+rVV10 single point on a slab in our DFT code, with a search for lower electronic states, 2 runs (64 to 80 atoms): 87 to 124 s each on 16 vCPUs (AMD EPYC, Intel Xeon).", "optB88-vdW single point on a slab in our DFT code, with a search for lower electronic states, 2 runs (64 to 80 atoms): 23 to 30 s each on 16 vCPUs (AMD EPYC).", "RPBE single point on a slab in our DFT code, with a search for lower electronic states, 2 runs (64 to 80 atoms): 19 to 29 s each on 16 vCPUs (AMD EPYC).", "searches for saddles and their ends with a learned potential, and not DFT (80 atoms): 25 s on one shared H100.", "rev-vdW-DF2 force constants of an adsorbate by finite differences in our DFT code, 3 runs (80 atoms): 302 to 1,080 s each on 16 vCPUs (AMD EPYC, Intel Xeon)."]}